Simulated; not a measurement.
{"material": "amorphous La₄₇Al₂₈Hf₂₅ oxynitride with 44% N", "nominal_atomic_percent": {"Al": 12.01, "Hf": 10.72, "La": 20.15, "N": 25.13, "O": 31.99}, "how_its_cells_were_made": "The learned potential PET-MAD-S 1.6 cooled 6 melts of about 98 atoms (starting temperature 4200 to 4500 K) at 92 to 99 K/ps, with its pressure corrected to DFT's, to 45% of their starting temperature, and then to 300 K in a few ps. VASP, in r²SCAN+rVV10 without spin, then relaxed each glass's atoms and volume at 0 K. Springs kept the hot anions from pairing. So fast a quench leaves more disorder than a real glass has, and the composition may really crystallise or unmix.", "cells": 6, "density": {"method": "The volume that VASP's r²SCAN+rVV10 gave after the learned potential's quench.", "known_error": "It was 4% from the measured density (root mean square) in 45 oxide glasses and dense films.", "g_per_cm3": 6.5}, "thermal_conductivity": {"method": "Calculated by the harmonic theory of Allen and Feldman, in r²SCAN+rVV10 without spin, by our plane-wave PAW DFT code. That relaxed each cell's atoms again at its volume, to 0.003 eV/Å, and found its force constants by perturbation theory, at 500 eV and Γ. They were interpolated to 4×4×4 wavevectors, with the long-ranged forces of the Born charges. A mode's diffusivity sums its couplings to the others by the heat flux, and we gave that sum's delta function a Gaussian's standard deviation of 1 to 1.1 meV, which is four spacings of the lower half of the modes. The modes have Bose–Einstein statistics, and the structure is frozen at every temperature. Anharmonicity, the long free paths of sound waves, any electrons' heat and a film's interfaces are left out.", "known_error": "It usually reads low, and it failed its check on films. For about 55 bulk oxide glasses at room temperature, it gave a median 0.8 of the measured value, and 0.65 to 1.1 for eight in ten. About a quarter of those were measured as diffusivities, which we multiplied by our own heat capacities. For 19 oxide and nitride films the median was 0.8 too, but that range was 0.5 to 1.6, and it predicted the changes between one laboratory's films no better than assuming none. In–Zn and In–Ga–Zn oxides read 0.45 to 0.75, and no oxide of Hf or Zr could be checked. Other temperatures are nearly unchecked, and the cold values can be much lower still, as Si₃N₄'s was at 100 K.", "numerical_tests": "In tests on three to fourteen oxide cells each, other k-points, a higher cutoff or HSE06 moved the value at 300 K by under 2%. Twice the atoms moved Al₂O₃'s by 2%, and SiO₂'s by −1 ± 8%. VASP's force constants, with our own sum, agreed within 3% in two cells.", "cautions": ["Some of these results are doubtful; see the notes after them."], "at_300_k_w_per_m_k": 0.708, "its_standard_error_over_the_cells": 0.009, "by_cell_at_300_k_w_per_m_k": {"1": 0.716, "2": 0.695, "3": 0.692, "4": 0.689, "5": 0.75, "6": 0.705}, "thermal_diffusivity_at_300_k_mm2_per_s": 0.333, "by_temperature_w_per_m_k": {"100 K": 0.37, "150 K": 0.498, "200 K": 0.593, "250 K": 0.66, "300 K": 0.708, "400 K": 0.767, "500 K": 0.799, "600 K": 0.819}, "notes_on_the_results": {"cautions": ["In cells 3 and 5, some interpolated modes away from Γ are imaginary, and are left out."]}}, "minimum_thermal_conductivity": {"method": "Cahill and Pohl's formula, for comparison, with the speeds of sound from Voigt's averages of VASP's r²SCAN+rVV10 elastic constants. For those a learned potential proposed how the ions follow a strain.", "known_error": "For about 75 oxides and nitrides, the value at 300 K was a median 1.0 times the measured one, and 0.7 to 1.6 for eight in ten. Such cells' Young's moduli average about a fifth under the measured ones, so the speeds are probably a tenth low.", "longitudinal_and_transverse_speeds_km_per_s": [4.69, 2.42], "at_300_k_w_per_m_k": 0.8, "at_high_temperature_w_per_m_k": 0.87}, "thermodynamics": {"method": "Our harmonic sums over the same r²SCAN+rVV10 modes of our DFT code, at constant volume.", "known_error": "They weren't checked against measurements. They leave out anharmonicity, expansion, the glass transition and the configurational entropy.", "heat_capacity_j_per_g_k": {"100 K": 0.149, "150 K": 0.214, "200 K": 0.263, "250 K": 0.3, "300 K": 0.327, "400 K": 0.361, "500 K": 0.38, "600 K": 0.392}, "vibrational_entropy_at_300_k_j_per_k_and_mole_of_atoms": 21.9, "zero_point_energy_mev_per_atom": 64.5}, "vibrations": {"method": "Our sums over the same harmonic r²SCAN+rVV10 modes and Allen–Feldman diffusivities of our DFT code, with the cells pooled. A participation ratio is 1 where all atoms share a mode's energy equally.", "known_error": "They weren't checked against measurements. In four cells of various glasses, VASP's wavenumbers agreed within about 5 cm⁻¹ (root mean square). So small a cell describes the lowest band poorly, and overstates a localised mode's participation ratio.", "columns": ["per cent of the modes", "their mean diffusivity in mm²/s", "per cent of the conductivity at 300 K", "their mean participation ratio at Γ", "per cent of the infrared intensity at Γ, by the Born charges of every cell"], "by_wavenumber_per_cm": {"0 to 50": [2.6, 0.754, 7.6, 0.18, 0.3], "50 to 100": [10.2, 0.449, 17.5, 0.22, 1.4], "100 to 150": [11.3, 0.365, 15.5, 0.25, 3.0], "150 to 200": [9.1, 0.284, 9.5, 0.32, 5.3], "200 to 250": [7.6, 0.248, 6.7, 0.35, 8.5], "250 to 300": [7.4, 0.285, 7.0, 0.33, 10.1], "300 to 350": [7.4, 0.309, 7.3, 0.33, 10.2], "350 to 400": [7.1, 0.332, 7.1, 0.34, 9.4], "400 to 450": [6.3, 0.334, 5.8, 0.31, 8.3], "450 to 500": [5.7, 0.325, 4.8, 0.3, 7.0], "500 to 550": [4.7, 0.303, 3.4, 0.29, 6.9], "550 to 600": [4.5, 0.271, 2.6, 0.24, 8.4], "600 to 650": [4.0, 0.259, 2.0, 0.21, 5.7], "650 to 700": [3.9, 0.23, 1.5, 0.18, 6.0], "700 to 750": [3.1, 0.197, 1.0, 0.15, 3.7], "750 to 800": [2.4, 0.152, 0.5, 0.1, 2.7], "800 to 850": [1.7, 0.094, 0.2, 0.07, 2.0], "850 to 900": [0.9, 0.043, 0.0, 0.03, 0.9], "900 to 950": [0.2, 0.013, 0.0, 0.02, 0.3], "950 to 1000": [0.1, 0.026, 0.0, 0.03, 0.2]}}, "dielectric_response": {"method": "Perturbation theory in r²SCAN+rVV10 by our DFT code, on a shifted 2×2×2 mesh, with the ions' part from the harmonic modes at Γ. One soft mode can dominate that part in a cell, so these are medians over every cell.", "known_error": "These weren't themselves checked against measurements. In 356 oxide cells both constants were a median 2% above those of a method in VASP, whose static constant erred by about 25% against measured oxides. That one was 1.6 to 1.8 times too high for five of nine films with much La or Zr, and only 0.4 to 0.6 of the four highest measured constants, those of Nb₂O₅, SrTa₂O₆, LaLuO₃ and a bismuth borate.", "electronic_dielectric_constant": 5.08, "static_dielectric_constant": 23.4, "mean_born_charges_e": {"Al": 2.59, "Hf": 4.28, "La": 4.09, "N": -3.04, "O": -2.58}}, "run_times": ["r²SCAN+rVV10 relaxation, perturbation theory with a field and Allen–Feldman sums in our DFT code, 6 runs (96 to 100 atoms): 614 to 991 s each on 16 vCPUs (AMD EPYC)."]}